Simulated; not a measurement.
{"formula": "CuC10N4H4S4Cl2", "space_group": "P-1", "property": "band gap and magnetic moments under pressure", "method": {"name": "r²SCAN+rVV10, from cells of slightly less and more volume with the shape and atoms relaxed, at 0 K", "program": "dft", "known_error": "In our tests of r²SCAN on nine mostly stiff crystals without moments, the gap's dE/d ln V was on average 1.0 eV from the measured one and its dE/dP 7 meV per GPa, though a soft crystal's error per GPa can be many times that, and those tests say nothing of a magnet's slopes."}, "notes": ["Its molecules, chains or layers are only weakly bound to one another, so the modulus, and any slope per GPa, is rough.", "The remaining notes are on the crystal's structure and ground state.", "r²SCAN binds monovalent Cu in halides too weakly against divalent Cu and the metal, by 0.3 to 0.5 eV for each Cu atom in our tests against measurement. So it makes the real CuCl, CuBr and CuI unstable, and halides with less Cu too stable.", "Without a U, the gap in r²SCAN+rVV10 of a compound with moments on an open d shell can be several times too narrow.", "r²SCAN+rVV10 can choose the wrong magnetic order, or give one to a crystal that really has none."], "caution": "Some of these results are doubtful; see the notes after them.", "structure": {"cell": {"a": 3.807, "b": 7.917, "c": 11.31, "alpha": 99.29, "beta": 97.78, "gamma": 91.88}, "sites": [["Cu", "1a", 0, 0, 0], ["C", "2i", 0.0601, 0.6605, 0.8576], ["C", "2i", 0.0787, 0.5326, 0.7607], ["C", "2i", 0.1336, 0.1565, 0.2717], ["C", "2i", 0.134, 0.2943, 0.3696], ["C", "2i", 0.4076, 0.0471, 0.4629], ["N", "2i", 0.0192, 0.4448, 0.3539], ["N", "2i", 0.0389, 0.1811, 0.1582], ["H", "2i", 0.1278, 0.6405, 0.9499], ["H", "2i", 0.1708, 0.4082, 0.7751], ["S", "2i", 0.2534, 0.9613, 0.3112], ["S", "2i", 0.2956, 0.2557, 0.5138], ["Cl", "2i", 0.3448, 0.1716, 0.9205]], "relaxed_in": "r²SCAN+rVV10", "starting_structure": "a measured one from the Crystallography Open Database"}, "values": {"gap_slope_with_pressure_meV_per_GPa": -45.8, "gap_slope_with_log_volume_eV": 0.67, "least_direct_gap_slope_with_log_volume_eV": 0.53, "log_moment_slope_with_log_volume": null, "hydrostatic_bulk_modulus_GPa": 14.6}, "ground_state": {"method": "r²SCAN+rVV10", "program": "dft", "energy_above_hull_meV_per_atom": 293, "band_gap_eV": 0.29, "magnetic_order": "antiferromagnetic"}, "notes_on_the_results": {"notes": ["With 1% less and more volume (steps of 0.01 in ln V), and the shape and atoms relaxed, in the same magnetic order, the pressure changes by +0.15 and −0.14 GPa, which is a bulk modulus of 14.6 GPa. Each 1% of volume changes a by 0.46%, b by 0.50% and c by 0.09%, and the angles too.", "The r²SCAN+rVV10 gap changes by −6 meV when squeezed and by +7 meV when stretched, so dE/d ln V is 0.67 eV and dE/dP is −45.8 meV per GPa.", "The least direct gap changes by −5 meV when squeezed and by +6 meV when stretched, so its dE/d ln V is 0.53 eV and its dE/dP is −36.4 meV per GPa.", "The moments are too weak for a slope, at 0.046 μB per atom. From the squeezed cell to the stretched one, the integral of the spin density's size is 0.046, 0.046 and 0.046 μB per atom.", "A slope of under 1 eV in the volume is within the method's error, so even its sign is unsure."]}, "run_times": {"this_property": ["r²SCAN+rVV10 relaxation in a fixed cell, 11 runs (50 atoms, 75 k-points, spin-polarised): from 67 s (2 steps) to 3.6 min (8 steps) on 16 vCPUs, summing to 21 min.", "r²SCAN+rVV10 single point with band energies, 3 runs (50 atoms, 75 k-points, spin-polarised): from 1.7 min to 2.5 min (both of those: bands at 130 k-points) on 16 vCPUs (AMD EPYC), summing to 5.9 min.", "Together these used 7.1 vCPU-hours."]}}